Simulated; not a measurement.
{"formula": "Zr2AsP", "space_group": "R3m", "property": "relaxed structure and formation energy", "method": {"name": "r²SCAN", "program": "dft", "known_error": "On compounds other than oxides and halides in our tests, it missed measured formation enthalpies by 0.06 eV per atom and volumes by 1.6% on average. Its competing phases and elements may have used any of our builds. Put on one zero, their energies agreed within 0.13 meV per atom in nine of ten, but about one magnetic run in fifty ended in another state."}, "notes": ["A learned potential took the relaxation's first steps, and DFT finished it. No distortion of lower symmetry was looked for, except any that an order of spins or orbitals brings, so the crystal may be unstable against one.", "The hull is built from a list of measured and predicted phases of these elements, in the same method. Most of those were relaxed by a learned potential and then loosely by DFT, which in a few left the potential's cell as it was.", "In our tests the cohesive energies of 22 transition metals missed by 0.4 eV per atom on average, and a compound carries its elements' errors in proportion.", "The states at the Fermi level are averaged over about 0.1 eV.", "A label such as Zr1 counts that element's sites, in the structure's order."], "caution": "Some of these results are doubtful; see the notes after them.", "values": {"formation_energy_eV_per_atom": -1.451, "energy_above_hull_meV_per_atom": 48, "cohesive_energy_eV_per_atom": 5.86, "band_gap_eV": 0.0, "states_at_fermi_level_per_eV_per_atom": 0.17, "unenhanced_sommerfeld_coefficient_mJ_per_K2_per_mol_of_atoms": 0.39, "density_g_per_cm3": 6.15, "volume_Å3_per_atom": 19.47, "magnetic_order": "none", "dimensions_of_bonding": 3, "is_polar": true, "nearest_neighbours_Å": {"Zr–P": 2.59, "Zr–As": 2.78}, "neighbours": {"Zr1": "3 P at 2.59 Å, 3 As at 2.78 Å and 10 Zr (1 at 3.57, 3 at 3.62 and 6 at 3.73 Å) [ZrP₃As₃ octahedron, angles 84 to 92°]", "Zr2": "3 P at 2.61 Å, 3 As at 2.81 Å and 10 Zr (1 at 3.57, 3 at 3.62 and 6 at 3.73 Å) [ZrP₃As₃ trigonal prism]", "As": "6 Zr (3 at 2.78 and 3 at 2.81 Å)", "P": "6 Zr (3 at 2.59 and 3 at 2.61 Å)"}, "lowest_mixture_of_other_formulas": [{"formula": "Zr4As3P", "space_group": "P-3m1", "share_of_atoms": 0.667, "formation_energy_eV_per_atom": -1.415, "structure_is_from": "OQMD"}, {"formula": "ZrP", "space_group": "P6_3/mmc", "share_of_atoms": 0.333, "formation_energy_eV_per_atom": -1.557, "structure_is_from": "the Materials Project"}], "energy_above_that_mixture_meV_per_atom": 11}, "structure": {"cell": {"a": 3.725, "c": 19.439}, "sites": [["Zr", "3a", 0, 0, 0], ["Zr", "3a", 0, 0, 0.1835], ["As", "3a", 0, 0, 0.4239], ["P", "3a", 0, 0, 0.5925]], "relaxed_in": "r²SCAN", "before_relaxation": {"source": "a calculated one from the Alexandria database", "space_group": "R3m", "cell": {"a": 3.731, "c": 19.53}, "sites": [["Zr", "3a", 0, 0, 0], ["Zr", "3a", 0, 0, 0.184], ["As", "3a", 0, 0, 0.4244], ["P", "3a", 0, 0, 0.5925]]}}, "notes_on_the_results": {"notes": ["Through its 3 As and 3 P, each Zr shares a face with 1 Zr, edges with 9 Zr, and corners with 9 Zr (Zr–As/P–Zr 135 to 179°).", "The formation energy is relative to ω-Zr (lower in r²SCAN than its usual form), black As (not its usual form) and black P (measured enthalpies usually start from red P or else from white P, which lies higher).", "The crystal lies 48 meV per atom above another structure of this formula, one built by analogy with a form of Zr₂SbP, in space group P6_3/mmc. That structure has a formation energy of −1.499 eV per atom and 19.5 Å³ per atom, and is listed with 8 atoms in its primitive cell. On its own mesh of k-points, that structure's gap is zero in r²SCAN.", "No lower state came from starting with parallel spins.", "It has no gap, as the valence and conduction bands overlap, by at least 0.29 eV."]}, "run_times": {"relaxation_and_ground_state": ["The learned potential PET-MAD, first guess at the structure, which DFT may not use (4 atoms): 11 s on 4 vCPUs (AMD EPYC).", "r²SCAN single point, 4 runs (4 atoms): from 9 s (500 k-points, light settings) to 14 s (108 k-points, spin-polarised) on 4 vCPUs (Intel Xeon), summing to 46 s.", "r²SCAN relaxation (4 atoms, 500 k-points, 5 steps): 6 s on 4 vCPUs (AMD EPYC).", "r²SCAN relaxation (4 atoms, 2,916 k-points, 4 steps): 20 s on 16 vCPUs (Intel Xeon).", "r²SCAN single point with band energies, 3 runs (4 atoms, 578 k-points): from 9 s (bands at 7 k-points) to 31 s (bands at 300 k-points) on 4 vCPUs (Intel Xeon), summing to 52 s.", "r²SCAN single point with band energies (4 atoms, 578 k-points, bands at 1,032 k-points): 30 s on 16 vCPUs (Intel Xeon).", "Together these used 21 vCPU-minutes."]}}